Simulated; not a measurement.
{"formula": "Cs2AgVBr6", "space_group": "Fm-3m", "property": "effective masses", "method": {"name": "r²SCAN+U+rVV10 without spin–orbit coupling or phonons, as the bare bands' conductivity masses, averaged over each edge's carriers at 300 K", "program": "Our DFT code and BoltzTraP2 26.3.1"}, "notes": ["The distance to the next band is the least at one k-point, among the states within 0.1 eV of the edge.", "The masses are averaged over magnetic domains.", "The moments are held in their order, which a real crystal may have lost at 300 K. Another order, even of nearly the same energy, can halve or double a heavy mass.", "These masses can depend strongly on the U, and with the same U two codes differed by a quarter in one of our tests. Real carriers in such a crystal may hop as small polarons, which are left out.", "The remaining notes are on the crystal's structure and ground state.", "In our tests on five chlorides and bromides, the gap in r²SCAN with a U was up to 1.5 eV too narrow.", "r²SCAN+U+rVV10 can choose the wrong magnetic order, or give one to a crystal that really has none."], "caution": "Some of these results are doubtful; see the notes after them.", "values": {"electron_mass_mₑ": 45, "electron_density_of_states_mass_mₑ": 12, "effective_density_of_conduction_states_at_300_K_per_cm3": 1e+21, "distance_to_the_next_conduction_band_of_its_spin_eV": 0.59, "hole_mass_mₑ": 3.1, "hole_density_of_states_mass_mₑ": 11, "effective_density_of_valence_states_at_300_K_per_cm3": 8.6e+20, "distance_to_the_next_valence_band_of_its_spin_eV": 0.0}, "structure": {"cell": {"a": 10.742}, "sites": [["Cs", "8c", 0.25, 0.25, 0.25], ["Ag", "4a", 0, 0, 0], ["V", "4b", 0.5, 0.5, 0.5], ["Br", "24e", 0.2616, 0, 0]], "relaxed_in": "r²SCAN+U+rVV10 (U = 1 eV on V)", "starting_structure": "a calculated one from the Open Quantum Materials Database"}, "ground_state": {"method": "r²SCAN+U+rVV10", "program": "our DFT code", "energy_above_hull_meV_per_atom": 5, "magnetic_order": "antiferromagnetic"}, "repeats": [{"of": "a calculation of effective masses", "report": ["Carrier masses, on the structure that our DFT code relaxed, by BoltzTraP2 on VASP's bands in r²SCAN+U+rVV10 without spin–orbit coupling, whose gap is 1.41 eV. They are averaged over the carriers in all of a band edge's valleys at 300 K, with one relaxation time, and over magnetic domains.", "Electrons: 13.1 mₑ in all directions. Their density-of-states mass, with all bands and valleys, is 6.54 mₑ. At the edge's own wavevector, the next band of its spin lies 1.15 eV higher. Among the states within 0.1 eV of the edge, that vertical distance falls to about 0.65 eV.", "Holes: 11.3 mₑ in all directions. Their density-of-states mass, with all bands and valleys, is 12.4 mₑ. At the edge's own wavevector, the next band of its spin lies 0.22 eV lower. Among the states within 0.1 eV of the edge, that vertical distance falls to zero.", "The magnetic cell is twice as large as the crystal's primitive cell. That folds the bands, so the next band can be the same one, brought from another wavevector.", "The interpolation failed this tool's checks on a uniform k-mesh of 96 points, so these masses are from one of 256, with any finer points near the band edges.", "Each run chooses its own uniform k-mesh, which here has 256 points, so part of any difference from another run may be the mesh's.", "These masses can depend strongly on the U, and with the same U two codes differed by a quarter in one of our tests. Real carriers in such a crystal may hop as small polarons, which are left out.", "VASP can't search for the lowest filling of the d orbitals, so it was started from the one that our DFT code found, and kept that."], "run_times": {"this_calculation": ["Our DFT code, r²SCAN+U+rVV10 single point, 5 runs (20 atoms, spin-polarised): from 12 s (15 k-points, light settings) to 21 s (18 k-points) on 16 vCPUs, summing to 86 s.", "Our DFT code, r²SCAN+U+rVV10 search for the lowest filling of the orbitals, 2 runs (20 atoms, 4 k-points, spin-polarised, light settings): 39 s to 4.8 min each on 4 vCPUs (Intel Xeon).", "BoltzTraP2, band interpolation and Boltzmann transport (20 atoms, 20 bands, 506 irreducible k-points): 19 s on 4 vCPUs (AMD EPYC).", "BoltzTraP2, band interpolation and Boltzmann transport (20 atoms, 20 bands, 2,095 irreducible k-points): 98 s on 32 vCPUs (AMD EPYC)."]}}], "notes_on_the_results": {"notes": ["The gap of these bands, 1.48 eV, is well under HSE06's, 2.51, but HSE06 can overstate the gaps of such compounds, so either may be the nearer.", "The magnetic cell is twice as large as the crystal's primitive cell. That folds the bands, so the next band can be the same one, brought from another wavevector.", "A check of the slopes at some points suggests that the interpolation makes the holes about 10% too heavy.", "The remaining notes are on the crystal's structure and ground state.", "The spins lie 7.6 Å or more apart and hardly couple, so they would be paramagnetic at all but the lowest temperatures."], "on_the_method": {"known_error": "We have no test on magnets or on bands as narrow as its electrons' and holes', whose masses depend strongly on the functional and the U, and whose real carriers often hop as small polarons."}}, "run_times": {"this_property": ["Our DFT code, r²SCAN+U+rVV10 single point with band energies, 7 runs (20 atoms, 64 k-points, spin-polarised): from 22 s (bands at 30 k-points) to 4.2 min (bands at 263 k-points) on 16 vCPUs, summing to 17 min.", "BoltzTraP2, band interpolation and Boltzmann transport (20 atoms, 26 bands, 745 irreducible k-points): 25 s on 4 vCPUs (AMD EPYC).", "Together these used 4.5 vCPU-hours."]}}